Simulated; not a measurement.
{"formula": "Ca3Ta4O12F2", "space_group": "R-3m", "property": "Seebeck coefficient against doping and temperature", "of": {"carriers": "electrons"}, "method": {"name": "Boltzmann equation at a constant relaxation time, on HSE06's bands with spin–orbit coupling, as our own script fitted them to its levels and r²SCAN's", "program": "The DFT code and BoltzTraP2 26.3.1", "known_error": "In our only tests with gaps over 1 eV in r²SCAN, on three oxides and TiCoSb, whose gaps reach 2.2 eV, it fell short of all 14 measured coefficients, typically by a third."}, "notes": ["BoltzTraP2 interpolated the bands from 101 k-points that symmetry leaves distinct, and misses further points near the edges by about 1 meV.", "Each mass is that of one parabolic band with as many electrons and the same conductivity or Seebeck coefficient.", "The values without an axis are for grains of all orientations side by side.", "While one sign of carrier conducts, the coefficient depends on how the relaxation time changes with energy, and not on its length. The second set of values has scattering in proportion to the density of states, which in doped crystals missed measurements by more, nearly always falling short, and sometimes had the wrong sign.", "The highest power factor is sought among the dopings of 10¹⁷ to 10²¹ per cm³ that give the coefficient the carriers' own sign, and leave the Fermi level within 0.5 eV of the gap.", "Doping only moves the Fermi level in the static crystal's bands, which is crude at 10²¹ per cm³. Phonon drag and polarons are left out, and whether the crystal can be so doped or so heated isn't calculated.", "The remaining notes are on the crystal's structure and ground state.", "In a wide-gap oxide of Ti, V, Nb, Ta, Mo or W, the gap in r²SCAN is typically 0 to 15% below the measured edge of absorption, by our tests."], "caution": "The crystal's structure or ground state is in some doubt; see the notes after the results.", "values": {"net_doping_per_cm3": [1e+18, 1e+19, 1e+20, 1e+21], "seebeck_coefficient_microvolt_per_K": {"300 K": [-512, -321, -170, -70], "600 K": [-663, -466, -278, -120], "900 K": [-732, -534, -338, -157]}, "seebeck_coefficient_with_scattering_by_density_of_states_microvolt_per_K": {"300 K": [-407, -216, -64, -10], "600 K": [-539, -342, -158, -29], "900 K": [-622, -424, -231, -65]}, "seebeck_coefficient_by_axis_microvolt_per_K": {"a": {"300 K": [-509, -318, -169, -72], "600 K": [-664, -467, -279, -122], "900 K": [-734, -536, -340, -159]}, "c": {"300 K": [-516, -324, -171, -69], "600 K": [-663, -466, -278, -118], "900 K": [-730, -532, -336, -154]}}, "conductivity_over_relaxation_time_1e18_per_ohm_m_s": {"300 K": [0.029, 0.29, 2.6, 19], "600 K": [0.02, 0.2, 1.9, 14], "900 K": [0.014, 0.14, 1.3, 11]}, "conductivity_over_relaxation_time_by_axis_1e18_per_ohm_m_s": {"a": {"300 K": [0.022, 0.22, 1.9, 14], "600 K": [0.015, 0.15, 1.5, 11], "900 K": [0.011, 0.11, 1.0, 8.2]}, "c": {"300 K": [0.043, 0.43, 3.9, 28], "600 K": [0.031, 0.3, 2.9, 21], "900 K": [0.021, 0.21, 2.0, 16]}}, "fermi_level_above_the_conduction_band_bottom_eV": {"300 K": [-0.08, -0.02, 0.06, 0.18], "600 K": [-0.25, -0.13, 0.0, 0.15], "900 K": [-0.46, -0.28, -0.1, 0.1]}, "conductivity_mass_in_electron_masses": {"300 K": [0.96, 0.98, 1.1, 1.5], "600 K": [1.4, 1.4, 1.5, 2.0], "900 K": [2.0, 2.0, 2.1, 2.6]}, "seebeck_mass_in_electron_masses": {"300 K": [1.2, 1.2, 1.6, 2.4], "600 K": [1.9, 1.9, 2.0, 2.3], "900 K": [2.1, 2.1, 2.1, 2.2]}, "highest_power_factor_over_relaxation_time_1e10_W_per_m_K2_s": {"300 K": 11, "600 K": 22, "900 K": 27}, "doping_at_that_power_factor_per_cm3": {"300 K": 5e+20, "600 K": 6e+20, "900 K": 7e+20}, "seebeck_coefficient_at_that_power_factor_microvolt_per_K": {"300 K": -101, "600 K": -157, "900 K": -180}, "gap_of_these_bands_eV": 5.01}, "structure": {"cell": {"a": 7.422, "c": 17.81}, "sites": [["Ca", "9d", 0.5, 0, 0.5], ["Ta", "3b", 0, 0, 0.5], ["Ta", "9e", 0.5, 0, 0], ["O", "18h", 0.1236, 0.8764, 0.6913], ["O", "18h", 0.1302, 0.8698, 0.4415], ["F", "6c", 0, 0, 0.138]], "relaxed_in": "r²SCAN", "starting_structure": "a calculated one from the Materials Project"}, "ground_state": {"method": "r²SCAN", "program": "dft", "energy_above_hull_meV_per_atom": 21, "magnetic_order": "none"}, "notes_on_the_results": {"notes": ["The bands are r²SCAN's, corrected by a fit to HSE06's own levels at 34 k-points. Near the edges the fit misses a point that is left out of it by about 3 meV, on average.", "The bands have a gap of 5.01 eV, against a gap of 3.93 eV in r²SCAN with spin–orbit coupling.", "Within 0.3 eV of their bottom, the conduction bands have minima at Γ (one valley), at Γ (one valley, 0.06 eV higher) and at Γ (one valley, 0.19 eV higher).", "The remaining notes are on the crystal's structure and ground state.", "Another structure of this formula, one from the Materials Project in space group P4_332, lies 18 meV per atom below the crystal."]}, "run_times": {"this_property": ["r²SCAN+SOC single point with band energies, 5 runs (21 atoms, 50 k-points): from 8 s (bands at 4 k-points) to 61 s (bands at 55 k-points) on 16 vCPUs, summing to 2.5 min.", "Gaussian-process model of a hybrid's correction to the bands, 3 runs: 1 to 2 s each on 4 vCPUs (AMD EPYC), summing to 5 s.", "HSE06+SOC single point with band energies, 3 runs (21 atoms, 16 k-points, light settings): from 1.9 min to 3.8 min (both of those: bands at 9 k-points) on 32 vCPUs (Intel Xeon), summing to 7.7 min.", "BoltzTraP2, band interpolation and Boltzmann transport (21 atoms, 18 bands, 101 irreducible k-points): 5 s on 4 vCPUs (AMD EPYC).", "BoltzTraP2, band interpolation and search for valleys (21 atoms, 18 bands, 101 irreducible k-points): 2 s on 4 vCPUs (AMD EPYC).", "Together these used 4.8 vCPU-hours."]}}